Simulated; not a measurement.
{"step": "CH3CHO* → CH3CO* + H*", "face": "CoAl(110)", "about": "Part of a network of reactions for the thermal atomic layer deposition of CoAl on itself. The slab was cut from the crystal at rev-vdW-DF2's lattice (a = 2.839 Å), and is 6.2 Å thick, with its lowest 50% of atoms held and Al and Co outermost. It's the face that NiAl and RhAl have lowest in rev-vdW-DF2, and its surface energy is 5% above that of CoAl's own lowest, (210), at the middle of the film's range of chemical potentials. In rev-vdW-DF2's tests of this slab with Cl, CO and an adatom, a finer k-mesh than the energies' moved an energy of adsorption by up to 0.02 eV (0.8%), a wider cell (where the site was the same) by 0.006 eV (0.3%), and more held layers by 0.04 eV (1.9%), where the percentages are of those energies' mean size. The clean slab has no moment in rev-vdW-DF2, but r²SCAN+rVV10 has a magnetic state that is 41 meV an atom lower, which isn't used.", "method": "Plane-wave PAW DFT in our DFT code. rev-vdW-DF2 made the structures and vibrations, from starts that learned potentials proposed, and r²SCAN+rVV10, optB88-vdW and RPBE are single points on those structures. optB88-vdW is close kin to rev-vdW-DF2, so their agreement shows little, and RPBE has no dispersion, so it binds large fragments too weakly. A star marks what is adsorbed. Each fragment is alone in its cell on a clean face, where a film that grows is crowded and rough. Energies are electronic, with no zero-point energy unless they say so. The slab is Al32Co32, with its lowest 32 atoms held, in a cell of 0.91 nm² by 22.5 Å, with a dipole correction. Its k-mesh is 2×2 shifted for structures and 3×3 shifted for energies, which are extrapolated from a Gaussian smearing of 0.2 eV. Each energy had a search for lower electronic states. rev-vdW-DF2's also tested for a magnet, and the other methods have spin only where it found one. Wavenumbers are with the slab held still, so by the reduced mass the stretch of a bond to one of its atoms is too low, by up to about half where that atom is much the lighter. Reactants and products are each at their lowest found, and apart, from runs that aren't among those timed here. Free molecules and solids were relaxed in rev-vdW-DF2 too, in cells and meshes of their own, and each method has one cutoff for them and the slab. Atoms count as bonded within 1.22 times the sum of their covalent radii plus 0.1 Å, and hollows of different stacking aren't told apart.", "search": "The learned potential PET-MAD began 18 scans and 40 guesses with the bonds half made, and refined the lowest, which it also tried at 24 other places. Another learned potential climbed from 32 copies of the lowest tops. DFT tried 1 of the lowest paths, and a lower one may exist. Moves between sites and conformers are taken to be faster than the step. One calculator jumped between all these structures, which is the likely cause of any warning on its trajectory's energy.", "known_errors": ["Against 15 barriers of small molecules on Ru, Rh, Ir and NiAl, derived from measurements (three are those of functionals that match molecular beams, one of them RPBE), the mean absolute error was 0.41 eV (46% of the mean size) in rev-vdW-DF2, 0.50 (55%) in r²SCAN+rVV10, 0.35 (39%) in optB88-vdW and 0.16 (18%) in RPBE. On average rev-vdW-DF2 put the 7 from the gas 0.56 eV (77%) too low, the 5 splittings on the surface 0.29 eV (31%) too low and the 3 recombinations 0.28 eV (22%) too high. In rev-vdW-DF2, 29 differences between them of over 0.2 eV (0.87 on average) were 58% off, and 86% had the right sign. So rev-vdW-DF2 missed our pass mark (0.2 eV and 25%, with differences under 50% off and 85% right in sign). RPBE met it. Trends between faces are barely tested. No measured case had a halogen, a precursor or a large ligand, or was on Mo or a silicide.", "A random 162 steps were searched again on PET-MAD alone, about three times as hard and from another seed. In rev-vdW-DF2 its top was over 0.1 eV lower (about 14% of a typical barrier) in 24, and that much higher in 11. Only 10 of the lower ones were converged saddles that lead to the products, and those were at most 0.5 eV lower.", "As a test of the program alone, VASP made r²SCAN+rVV10 single points on the same structures for 1099 steps of smaller fragments without spin. Its barriers differed from our DFT code's by a mean 0.004 eV (0.6% of their mean size), and by at most 0.03."], "outcome": "The top is a saddle that was converged on DFT's forces, with a negative curvature along its mode. DFT relaxations from its two sides gave the structures before and after it. Those could stop at 0.05 eV/Å, so either may be a shelf and no true minimum.", "top_above_the_reactants_eV": {"rev-vdW-DF2": 0.02, "r²SCAN+rVV10": 0.02, "optB88-vdW": 0.04, "RPBE": 0.03, "range": "0.02 eV, of values near zero (0.02 eV without RPBE)"}, "top_above_the_free_molecule_eV": {"rev-vdW-DF2": -1.5, "r²SCAN+rVV10": -1.85, "optB88-vdW": -1.4, "RPBE": -0.46, "range": "1.39 eV, 107% of their mean size (0.45 eV without RPBE)", "signs": "agree"}, "reaction_energy_eV": {"rev-vdW-DF2": -0.59, "r²SCAN+rVV10": -0.6, "optB88-vdW": -0.59, "RPBE": -0.59, "range": "0.01 eV, 2% of their mean size (0.01 eV without RPBE)", "signs": "agree"}, "rates": {"about": "By transition-state theory, at kT/h over the highest in free energy of the top and the two sides, with no tunnelling, diffusion or count of equivalent paths. Where two fragments meet, a constant is per site, and is to be multiplied by both coverages. The adsorbate's atoms vibrate harmonically on a rigid slab, with imaginary modes and those under 50 cm⁻¹ raised to that, which understates the entropy of what is loosely bound.", "°C": [200, 300, 400], "forward": "In every method its free energy only falls, so it's at the theory's ceiling of kT/h, about 1e13 per s.", "backward": {"rev-vdW-DF2_zero_point_change_to_the_top_eV": 0.02, "rev-vdW-DF2_prefactor_over_the_top_at_300_°C_per_s": "3.4e+12", "log10_rate_constant_per_s": {"rev-vdW-DF2": [5.3, 6.7, 7.6], "r²SCAN+rVV10": [5.2, 6.5, 7.5], "optB88-vdW": [5.4, 6.7, 7.6], "RPBE": [5.4, 6.7, 7.6], "range": [0.2, 0.2, 0.1], "range_without_RPBE": [0.2, 0.2, 0.1]}}, "from_the_gas": {"about": "Of an ideal gas that is trapped at every collision, and then either leaves or takes this step, on 15 sites a nm².", "collisions_per_site_and_s_at_10_Pa": [12000.0, 11000.0, 10000.0], "log10_chance_per_collision": {"rev-vdW-DF2": [0.0, 0.0, 0.0], "r²SCAN+rVV10": [0.0, 0.0, 0.0], "optB88-vdW": [0.0, 0.0, 0.0], "RPBE": [-0.3, -0.9, -1.4], "range": [0.3, 0.9, 1.4], "range_without_RPBE": [0.0, 0.0, 0.0]}}}, "in_rev-vdW-DF2": {"apart": {"CH3CHO*": "C to 2 Co; H to 1 Co; O to 1 Al and 1 Co", "CH3CO*": "C to 2 Co; O to 1 Al and 1 Co", "H*": "H to 2 Co"}, "along_the_path": {"before": {"eV_against_the_top_on_the_structures_mesh": -0.02, "parting_C5–H6_Å": 1.26, "bonded": "C to 2 Co; H to 1 Co; O to 1 Al and 1 Co"}, "top": {"eV_against_the_top_on_the_structures_mesh": 0.0, "parting_C5–H6_Å": 1.47, "bonded": "C to 1 Al and 2 Co; H to 1 Co; O to 1 Al and 1 Co"}, "after": {"eV_against_the_top_on_the_structures_mesh": -0.5, "parting_C5–H6_Å": 2.69, "bonded": "C to 1 Al and 2 Co; H to 2 Co; O to 1 Al and 1 Co"}}, "at_the_top": {"bonds_to_the_slab_Å": {"C5–Co(s)": [1.95, 2.06], "C5–Al(s)": [2.54], "H6–Co(s)": [1.53], "O7–Al(s)": [1.9], "O7–Co(s)": [2.04]}, "own_bonds_Å": {"C1–H2": 1.1, "C1–H3": 1.1, "C1–H4": 1.1, "C1–C5": 1.51, "C5–O7": 1.37}, "bader_charge_e": -1.02, "bader_charges_e": {"C1": 0.02, "H2": 0.04, "H3": 0.01, "H4": 0.03, "C5": 0.18, "H6": -0.07, "O7": -1.22}, "work_function_eV": {"clean": 5.0, "with_it": 4.5}, "d_band_centre_of_the_bonded_atoms_when_clean_eV": -0.72, "largest_move_of_a_slab_atom_Å": 0.21, "wavenumbers_cm-1": "507i 139 170 203 265 293 378 471 579 666 888 987 1066 1122 1347 1407 1420 1892 2929 2992 3021", "structure_Å": "C1 0.00 0.00 2.71; H2 0.69 0.80 3.02; H3 0.55 -0.95 2.63; H4 -0.77 -0.12 3.50; C5 -0.68 0.39 1.41; H6 -1.82 -0.53 1.37; O7 -1.19 1.66 1.46; Al(s) 1.09 -0.69 -0.07; Co(s) 0.13 1.55 -0.09; Co(s) -1.39 -0.63 -0.09; Al(s) -2.44 1.81 0.03"}}, "notes": ["No barrier was sought between the gas and its adsorbed state."], "run_times": ["a search for a fragment's poses with the learned potential PET-MAD (71 atoms): 501 s on 16 vCPUs (AMD EPYC).", "a search for a step's saddles with the learned potential PET-MAD (71 atoms): 911 s on 16 vCPUs (AMD EPYC).", "rev-vdW-DF2 search for a saddle and its ends in our DFT code, with the learned potential PET-MAD choosing the steps (71 atoms): 181 s on 16 vCPUs (AMD EPYC).", "rev-vdW-DF2 relaxation of a slab in our DFT code (64 atoms): 17 s on 16 vCPUs (AMD EPYC).", "rev-vdW-DF2 single point on a slab in our DFT code, with a search for lower electronic states, 3 runs (64 to 71 atoms): 11 to 318 s each on 16 vCPUs (AMD EPYC).", "r²SCAN+rVV10 single point on a slab in our DFT code, with a search for lower electronic states, 2 runs (64 to 71 atoms): 62 to 221 s each on 16 vCPUs (AMD EPYC).", "optB88-vdW single point on a slab in our DFT code, with a search for lower electronic states, 2 runs (64 to 71 atoms): 23 to 38 s each on 16 vCPUs (AMD EPYC).", "RPBE single point on a slab in our DFT code, with a search for lower electronic states, 2 runs (64 to 71 atoms): 15 to 21 s each on 16 vCPUs (AMD EPYC).", "searches for saddles and their ends with a learned potential, and not DFT (71 atoms): 9 s on one shared H100.", "rev-vdW-DF2 force constants of an adsorbate by finite differences in our DFT code, 2 runs (71 atoms): 147 to 166 s each on 16 vCPUs (AMD EPYC)."]}